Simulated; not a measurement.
{"material": "amorphous BeSiO₃ on 4H-SiC", "family": "amorphous insulators on GaN and silicon carbide", "design": {"channel": "4H-SiC", "host": "Be", "guest": "Si", "share": 0.5, "nitrogen": 0}, "what": "one cell of amorphous BeSiO₃", "formula": "Be26O78Si26", "method": "Quenched from the melt with the learned potential PET-MAD, which also gave the vibrations, and relaxed with its cell in r²SCAN (our DFT code). The gap with vibrations is from one snapshot, so its difference from the gap at rest is noisy. A gap is at Γ. It passes over one filled level for every 20 anions, and up to as many empty ones that are spread over fewer than ten atoms. The optical permittivity is from r²SCAN in VASP.", "check_against_measurements": {"summary": "Barriers for holes were compared with 18 photoemission values from three groups, mostly of simple oxides on GaN. A change of insulator within one group's values was 0.63 eV off, against 1.03 eV for predicting no change, but among the metal oxides alone it was hardly better than predicting no change. Barriers for electrons failed the same check (1.6 eV off, no better than no change), and oxynitrides, the interface's own dipole and the other properties are unchecked.", "properties": {"barrier for holes": {"bar": "missed, with an error in a change of 0.63 eV, where 0.5 was allowed and predicting no change gives 1.03", "least_change_taken_as_resolved": "0.65 eV"}}, "failed": {"barrier for electrons": "an error in a change of 1.63 eV, against a bar of 0.50 and 1.60 for predicting no change"}}, "known_limit": "Against 12 measured cases on GaN and SiC, ten of this method's conduction edges were within about 0.8 eV, as often high as low. MgO's was about 3 eV too low, and that of an oxide of Al and Ti 1.5 eV too high. So a change in the barrier for electrons between insulators was no better than predicting none.", "caveats": ["By our own rule, a cell is partly crystallised if its cations' strongest Bragg peak is over half a perfect crystal's. Glassy ones have 0.15 to 0.4 of it, and some lie between.", "The hybrid's gaps of these glasses can miss those of real films by about 2 eV either way. Silica's is 9.9 eV against a measured 8.9 (Afanas'ev and Stesmans, 2000), and MgO's barriers on GaN are 2.3 eV for holes and 0.1 for electrons, against a measured 1.2 and 2.8 (Supardan and colleagues, 2019)."], "quench_ps": 14.1, "partly_crystallised": false, "density_g_cm3": 2.253, "optical_permittivity_zz": 2.294, "gap_ev": {"r2scan": 5.549, "hse06": 6.673, "dielectric_dependent_pbe0": 9.319, "dielectric_dependent_pbe0_with_vibrations": 9.01}, "cations": {"Be": {"anions_around": 3.269, "median_bond_angstrom": 1.581}, "Si": {"anions_around": 4.038, "median_bond_angstrom": 1.627}}, "largest_force_left_ev_angstrom": 0.059, "structure_from_learned_potential": {"lattice_angstrom": [[11.803, 0.0, 0.0], [0.0, 11.803, 0.0], [0.0, 0.0, 11.803]], "sites_fractional": [["O", 0.7136, 0.8117, 0.2599], ["O", 0.2334, 0.4948, 0.1056], ["Be", 0.5037, 0.9611, 0.7731], ["O", 0.5585, 0.353, 0.8526], ["O", 0.1164, 0.6146, 0.6932], ["Si", 0.1389, 0.8669, 0.435], ["O", 0.7211, 0.1976, 0.1883], ["O", 0.2196, 0.882, 0.3295], ["O", 0.5803, 0.5958, 0.577], ["Be", 0.0591, 0.1234, 0.7667], ["O", 0.4775, 0.7965, 0.5966], ["Be", 0.297, 0.8962, 0.2301], ["O", 0.5585, 0.0246, 0.6394], ["Be", 0.1251, 0.9811, 0.1142], ["O", 0.7391, 0.0699, 0.7605], ["Be", 0.2003, 0.6825, 0.5882], ["O", 0.0802, 0.2456, 0.36], ["Si", 0.2059, 0.05, 0.6134], ["Be", 0.1698, 0.6189, 0.4124], ["O", 0.3421, 0.0674, 0.603], ["Be", 0.6736, 0.1447, 0.3052], ["Be", 0.981, 0.4588, 0.8478], ["Be", 0.7038, 0.3249, 0.1281], ["Be", 0.3485, 0.2237, 0.2821], ["O", 0.9299, 0.7517, 0.2231], ["O", 0.4749, 0.986, 0.4341], ["Be", 0.6898, 0.8349, 0.7888], ["O", 0.2747, 0.4697, 0.7083], ["O", 0.877, 0.159, 0.0226], ["Si", 0.125, 0.5541, 0.1646], ["Be", 0.42, 0.0873, 0.9075], ["O", 0.7849, 0.5357, 0.5211], ["O", 0.2497, 0.576, 0.512], ["O", 0.8469, 0.7287, 0.4281], ["O", 0.6162, 0.8734, 0.0744], ["O", 0.4593, 0.6877, 0.7778], ["O", 0.6049, 0.374, 0.0687], ["O", 0.3894, 0.3632, 0.9995], ["Si", 0.4178, 0.6442, 0.9011], ["Be", 0.8362, 0.4053, 0.6603], ["Si", 0.1685, 0.1731, 0.9716], ["Si", 0.8938, 0.4783, 0.0685], ["O", 0.4239, 0.1235, 0.2597], ["Si", 0.8768, 0.5973, 0.4426], ["O", 0.6248, 0.2406, 0.669], ["Si", 0.4624, 0.0635, 0.5429], ["Si", 0.2765, 0.455, 0.5712], ["O", 0.9356, 0.4774, 0.7155], ["O", 0.8677, 0.5456, 0.3139], ["O", 0.099, 0.6747, 0.0975], ["O", 0.4267, 0.8968, 0.235], ["O", 0.9107, 0.7026, 0.6734], ["O", 0.943, 0.0072, 0.8632], ["O", 0.8455, 0.3033, 0.5781], ["Be", 0.9768, 0.1102, 0.9546], ["Si", 0.867, 0.0147, 0.7414], ["O", 0.4964, 0.5453, 0.9516], ["O", 0.3938, 0.3964, 0.5383], ["O", 0.2999, 0.2346, 0.4094], ["O", 0.4405, 0.7566, 0.983], ["O", 0.138, 0.7351, 0.4755], ["O", 0.1888, 0.2859, 0.0413], ["Si", 0.0042, 0.7729, 0.1036], ["O", 0.5879, 0.883, 0.8551], ["Si", 0.596, 0.7341, 0.579], ["Be", 0.9027, 0.9759, 0.4826], ["Si", 0.2879, 0.3688, 0.0922], ["O", 0.7937, 0.9895, 0.1434], ["Si", 0.6649, 0.4902, 0.568], ["Si", 0.7478, 0.8196, 0.3945], ["O", 0.8183, 0.3913, 0.1524], ["Be", 0.9817, 0.8643, 0.2783], ["O", 0.2697, 0.7513, 0.6671], ["O", 0.9415, 0.1304, 0.698], ["O", 0.0702, 0.1944, 0.8762], ["O", 0.6147, 0.0172, 0.2635], ["O", 0.294, 0.1111, 0.9501], ["O", 0.6925, 0.1948, 0.4229], ["O", 0.8158, 0.8666, 0.8047], ["O", 0.5186, 0.0974, 0.8231], ["Si", 0.52, 0.8676, 0.9781], ["O", 0.1471, 0.1596, 0.5519], ["Be", 0.9089, 0.1908, 0.5868], ["Be", 0.8707, 0.4167, 0.2718], ["Be", 0.8403, 0.8092, 0.6757], ["Si", 0.9842, 0.5939, 0.6527], ["O", 0.7926, 0.9432, 0.4189], ["O", 0.2496, 0.953, 0.1201], ["O", 0.0437, 0.8954, 0.1648], ["O", 0.9913, 0.5699, 0.5132], ["O", 0.1049, 0.4811, 0.8653], ["Be", 0.3969, 0.2834, 0.4858], ["Si", 0.6831, 0.9198, 0.1828], ["O", 0.171, 0.9396, 0.5443], ["Be", 0.3225, 0.006, 0.0341], ["O", 0.0081, 0.9077, 0.3992], ["O", 0.2837, 0.6124, 0.8807], ["Be", 0.7724, 0.3022, 0.4584], ["O", 0.4899, 0.195, 0.5081], ["O", 0.7054, 0.4411, 0.6921], ["O", 0.8712, 0.3182, 0.3606], ["Be", 0.6243, 0.3512, 0.7483], ["Si", 0.8325, 0.1232, 0.1425], ["O", 0.8451, 0.6031, 0.0937], ["Be", 0.9071, 0.8827, 0.8994], ["O", 0.9502, 0.8043, 0.9859], ["O", 0.1711, 0.3746, 0.5269], ["Si", 0.1981, 0.5454, 0.7943], ["O", 0.8969, 0.4389, 0.941], ["O", 0.6358, 0.7738, 0.4555], ["Si", 0.6174, 0.1191, 0.7279], ["O", 0.1605, 0.0521, 0.7387], ["Si", 0.4746, 0.0047, 0.2974], ["O", 0.9268, 0.1317, 0.2446], ["Si", 0.5173, 0.4079, 0.97], ["O", 0.3265, 0.3234, 0.212], ["Be", 0.8623, 0.6399, 0.2134], ["O", 0.6914, 0.7778, 0.6706], ["O", 0.6441, 0.3799, 0.4887], ["Si", 0.3913, 0.7857, 0.7042], ["Be", 0.6103, 0.2506, 0.5179], ["O", 0.4435, 0.9834, 0.9913], ["O", 0.1423, 0.5784, 0.2963], ["O", 0.9247, 0.1228, 0.4713], ["Si", 0.1733, 0.2561, 0.4599], ["O", 0.8826, 0.9361, 0.6242], ["O", 0.0132, 0.4711, 0.1448], ["O", 0.0895, 0.0784, 0.0379], ["O", 0.3909, 0.9062, 0.7689], ["Si", 0.9503, 0.2015, 0.3591]]}, "structure_after_r2scan": {"lattice_angstrom": [[11.917, 0.16, -0.088], [0.16, 11.705, -0.132], [-0.088, -0.132, 11.691]], "sites_fractional": [["O", 0.7138, 0.8069, 0.258], ["O", 0.2443, 0.4983, 0.1039], ["Be", 0.5035, 0.9651, 0.7722], ["O", 0.5673, 0.3549, 0.8562], ["O", 0.1161, 0.6201, 0.6959], ["Si", 0.138, 0.8674, 0.4254], ["O", 0.7208, 0.1964, 0.1898], ["O", 0.2134, 0.8648, 0.315], ["O", 0.5813, 0.5997, 0.5722], ["Be", 0.0561, 0.1137, 0.7679], ["O", 0.4749, 0.7995, 0.5973], ["Be", 0.2966, 0.8844, 0.2218], ["O", 0.5573, 0.0261, 0.6429], ["Be", 0.1268, 0.9777, 0.1104], ["O", 0.7374, 0.0745, 0.7664], ["Be", 0.1976, 0.6901, 0.5897], ["O", 0.0744, 0.2456, 0.367], ["Si", 0.2078, 0.0538, 0.6122], ["Be", 0.1724, 0.6234, 0.4113], ["O", 0.3429, 0.0727, 0.6075], ["Be", 0.6715, 0.1422, 0.3053], ["Be", 0.9871, 0.4554, 0.8474], ["Be", 0.7118, 0.324, 0.1284], ["Be", 0.3408, 0.2194, 0.2839], ["O", 0.9321, 0.7516, 0.2181], ["O", 0.4723, 0.9834, 0.4345], ["Be", 0.6905, 0.8365, 0.789], ["O", 0.2765, 0.4741, 0.7112], ["O", 0.8751, 0.1525, 0.0247], ["Si", 0.1316, 0.554, 0.1608], ["Be", 0.4204, 0.0912, 0.9126], ["O", 0.785, 0.5332, 0.5189], ["O", 0.2519, 0.5827, 0.514], ["O", 0.8449, 0.7285, 0.431], ["O", 0.6198, 0.87, 0.0715], ["O", 0.4529, 0.686, 0.7757], ["O", 0.6129, 0.3817, 0.0744], ["O", 0.4004, 0.3567, 0.0053], ["Si", 0.4148, 0.6469, 0.9011], ["Be", 0.8376, 0.4079, 0.6645], ["Si", 0.1687, 0.1738, 0.9719], ["Si", 0.903, 0.4701, 0.0665], ["O", 0.4128, 0.1155, 0.2583], ["Si", 0.8761, 0.5956, 0.4441], ["O", 0.6228, 0.2429, 0.6698], ["Si", 0.4606, 0.0644, 0.5444], ["Si", 0.2772, 0.4606, 0.5723], ["O", 0.9395, 0.4783, 0.7163], ["O", 0.8702, 0.5438, 0.3126], ["O", 0.1038, 0.6749, 0.0947], ["O", 0.4251, 0.8878, 0.2345], ["O", 0.9084, 0.703, 0.6761], ["O", 0.9463, 0.0038, 0.8646], ["O", 0.8435, 0.3027, 0.583], ["Be", 0.9786, 0.1092, 0.9581], ["Si", 0.8638, 0.0146, 0.7442], ["O", 0.4909, 0.5455, 0.9541], ["O", 0.3921, 0.3976, 0.5378], ["O", 0.2936, 0.2327, 0.4119], ["O", 0.4415, 0.761, 0.9822], ["O", 0.133, 0.7395, 0.4763], ["O", 0.1951, 0.2917, 0.0339], ["Si", 0.0052, 0.7713, 0.0987], ["O", 0.5878, 0.8841, 0.8535], ["Si", 0.5945, 0.7388, 0.5762], ["Be", 0.9, 0.9756, 0.4816], ["Si", 0.2948, 0.3685, 0.0917], ["O", 0.7928, 0.9854, 0.1479], ["Si", 0.6666, 0.4924, 0.5677], ["Si", 0.746, 0.8202, 0.3944], ["O", 0.83, 0.3833, 0.1508], ["Be", 0.9786, 0.8687, 0.271], ["O", 0.2662, 0.7637, 0.6659], ["O", 0.9376, 0.1282, 0.7025], ["O", 0.0686, 0.1908, 0.8766], ["O", 0.6093, 0.0154, 0.2618], ["O", 0.2917, 0.1072, 0.9484], ["O", 0.6906, 0.191, 0.4252], ["O", 0.8138, 0.8713, 0.8044], ["O", 0.5174, 0.1029, 0.8279], ["Si", 0.5216, 0.869, 0.9763], ["O", 0.148, 0.1717, 0.5646], ["Be", 0.9072, 0.1893, 0.5915], ["Be", 0.8641, 0.4128, 0.2762], ["Be", 0.8374, 0.8109, 0.6733], ["Si", 0.9856, 0.5947, 0.6551], ["O", 0.7905, 0.9448, 0.4159], ["O", 0.2494, 0.9412, 0.1098], ["O", 0.0395, 0.8984, 0.1566], ["O", 0.9907, 0.568, 0.5149], ["O", 0.1078, 0.485, 0.867], ["Be", 0.3926, 0.2823, 0.486], ["Si", 0.6833, 0.9172, 0.183], ["O", 0.1815, 0.9533, 0.5228], ["Be", 0.3213, 0.9993, 0.0283], ["O", 0.0066, 0.9103, 0.3939], ["O", 0.2809, 0.6214, 0.8839], ["Be", 0.7675, 0.2992, 0.4629], ["O", 0.4881, 0.1946, 0.5071], ["O", 0.7069, 0.4465, 0.6947], ["O", 0.8641, 0.3159, 0.365], ["Be", 0.6291, 0.3556, 0.7494], ["Si", 0.8321, 0.1186, 0.145], ["O", 0.8483, 0.595, 0.0913], ["Be", 0.9084, 0.8804, 0.8975], ["O", 0.9483, 0.795, 0.9791], ["O", 0.1702, 0.3848, 0.5264], ["Si", 0.1975, 0.5504, 0.7977], ["O", 0.9045, 0.4266, 0.9374], ["O", 0.6338, 0.7803, 0.4539], ["Si", 0.615, 0.1235, 0.7333], ["O", 0.1564, 0.0404, 0.7342], ["Si", 0.4707, 0.9987, 0.2962], ["O", 0.9269, 0.1273, 0.2474], ["Si", 0.5224, 0.4092, 0.9746], ["O", 0.3244, 0.3213, 0.2144], ["Be", 0.8671, 0.638, 0.2105], ["O", 0.6907, 0.7799, 0.669], ["O", 0.643, 0.379, 0.4907], ["Si", 0.3887, 0.7901, 0.7043], ["Be", 0.6076, 0.2494, 0.5185], ["O", 0.4464, 0.987, 0.9953], ["O", 0.1451, 0.5783, 0.295], ["O", 0.9243, 0.1209, 0.4747], ["Si", 0.1699, 0.2608, 0.4654], ["O", 0.8781, 0.9357, 0.6232], ["O", 0.0257, 0.469, 0.1352], ["O", 0.0931, 0.0843, 0.044], ["O", 0.3921, 0.9114, 0.7724], ["Si", 0.9476, 0.1995, 0.3636]]}, "run_times": ["r²SCAN and HSE06 on the channel's crystal in our DFT code (8 atoms): 8 s on 16 vCPUs (Intel Xeon).", "melt, quench and vibrations of the glass with PET-MAD, 6 runs (130 atoms): 3,384 to 3,526 s each on 4 vCPUs (AMD EPYC).", "r²SCAN relaxation of the glass in our DFT code, 6 runs (130 atoms): 120 to 765 s each on 16 vCPUs (AMD EPYC, Intel Xeon).", "levels of the glass in our DFT code, once with HSE06 and twice with dielectric-dependent PBE0, 6 runs (130 atoms): 273 to 659 s each on 16 vCPUs (AMD EPYC, Intel Xeon).", "melt and quench of the insulator on the channel with PET-MAD, 10 runs (300 atoms): 1,298 to 2,126 s each on 16 vCPUs (AMD EPYC).", "r²SCAN relaxation of the stack in our DFT code, 10 runs (396 atoms): 150 to 310 s each on 16 vCPUs (AMD EPYC, Intel Xeon)."]}